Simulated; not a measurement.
{"formula": "Sr3FeTa2O9", "space_group": "C2/m", "property": "band gap", "method": {"name": "HSE06, without phonons or spin–orbit coupling, but for the values that name the coupling", "program": "dft", "known_error": "In our tests on 44 magnetic insulators of 3d metals, HSE06 missed the measured gap, mostly an edge of absorption, by 0.7 eV on average, and was usually too wide."}, "notes": ["Whether the gap is direct is judged in the zone of the magnetic cell, which is twice as large as the crystal's primitive cell and folds its bands.", "That is with the moments along c, and is only an estimate, since a magnet's band edges may be other states in the two methods.", "The remaining notes are on the crystal's structure and ground state.", "r²SCAN+U can choose the wrong magnetic order, or give one to a crystal that really has none.", "With a U, an order of the d orbitals can distort a crystal far more than it really does."], "caution": "The crystal's structure or ground state is in some doubt; see the notes after the results.", "structure": {"cell": {"a": 9.892, "b": 5.64, "c": 7.03, "beta": 90.3}, "sites": [["Sr", "2a", 0, 0, 0], ["Sr", "4i", 0.3353, 0, 0.6606], ["Fe", "2c", 0, 0, 0.5], ["Ta", "4i", 0.3347, 0, 0.1755], ["O", "2b", 0, 0.5, 0], ["O", "4e", 0.25, 0.25, 0], ["O", "4i", 0.1771, 0, 0.3313], ["O", "8j", 0.0804, 0.2533, 0.68]], "relaxed_in": "r²SCAN+U (U = 2.5 eV on Fe)", "starting_structure": "a calculated one from the Alexandria database"}, "values": {"band_gap_eV": 1.94, "gap_type": "indirect", "least_direct_gap_eV": 2.24, "band_gap_with_spin_orbit_eV": 1.88, "sizes_of_the_largest_moments_within_atomic_spheres_μB": {"Fe": 3.47}}, "ground_state": {"method": "r²SCAN+U", "program": "dft", "energy_above_hull_meV_per_atom": 5, "band_gap_eV": 1.53, "band_gap_with_spin_orbit_eV": 1.47, "magnetic_order": "antiferromagnetic"}, "notes_on_the_results": {"notes": ["The gap with spin–orbit coupling is HSE06's, less the 0.06 eV that the coupling takes from the gap in r²SCAN+U on this structure.", "The remaining notes are on the crystal's structure and ground state.", "The crystal's relaxation began in space group P-3m1 with 15 atoms in the primitive cell, and didn't keep that symmetry.", "The lowest calculated mixture of competing phases rests on the fitted energy of Fe, with which that metal's compounds are usually off by 0.1 eV for each of its atoms, and seldom by over 0.3. Alloys and other metal-rich compounds of Fe are left out in r²SCAN+U, and one of them might lower the mixture."]}, "run_times": {"this_property": ["HSE06 single point with band energies, 2 runs (30 atoms, 18 k-points, bands at 7 k-points, spin-polarised): 75 to 80 s each on 16 vCPUs (AMD EPYC).", "PBEsol+U single point, 2 runs (30 atoms, 8 k-points, spin-polarised): 14 to 17 s each on 4 vCPUs (AMD EPYC).", "PBEsol+U search for the lowest filling of the orbitals (30 atoms, 8 k-points, spin-polarised, light settings): 59 s on 4 vCPUs (AMD EPYC).", "Together these used 47 vCPU-minutes."]}}